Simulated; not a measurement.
{"formula": "GdFeB4", "space_group": "Pbam", "property": "Mössbauer parameters", "of": {"nucleus": "155Gd"}, "method": {"name": "r²SCAN", "program": "dft", "known_error": "In our tests its isomer shifts missed 17 measured ones by 0.02 mm/s on average, of a range of 0.7."}, "notes": ["The parameters are for atoms at rest. Velocities are for the γ ray of 86.5 keV. The coupling is eQVzz, for the ground level's tabulated quadrupole moment Q of +1270 mb (Stone, IAEA, INDC(NDS)-0833, 2021).", "The isomer shift is against a source in SmPd₃, from the density at the nucleus by a straight line that is fitted to the measured shifts of 17 sites. Thirteen of those sites are in closely related silicides, and none is in an oxide. In our tests on three metals, Vzz was 0.4 to 1.6 times the measured one.", "Spin–orbit coupling is left out, which can move the gradients at and beside Gd. In our tests it moved some heavy elements' by next to nothing, and Bi's in Bi₂Se₃ by over half.", "The gradients are those of the magnetic state, whose order, uneven filling of the orbitals or slight distortion can give a site a gradient or an asymmetry that the structure's symmetry forbids.", "The remaining notes are on the crystal's structure and ground state.", "r²SCAN can give a metal moments that are too large, or that the real one lacks, and can choose the wrong order."], "caution": "The crystal's structure or ground state is in some doubt; see the notes after the results.", "values": {"sites": {"Gd": {"isomer_shift_mm_per_s": 0.48, "quadrupole_coupling_mm_per_s": -1.64, "Vzz_1e21_V_per_m2": -3.73, "asymmetry": 0.05, "Vzz_axis": "at 42° to its shortest bond (to B)"}}}, "structure": {"cell": {"a": 5.926, "b": 11.477, "c": 3.445}, "sites": [["Gd", "4g", 0.1266, 0.1505, 0], ["Fe", "4g", 0.1279, 0.4164, 0], ["B", "4h", 0.022, 0.6895, 0.5], ["B", "4h", 0.112, 0.5463, 0.5], ["B", "4h", 0.1401, 0.9669, 0.5], ["B", "4h", 0.2204, 0.8172, 0.5]], "relaxed_in": "r²SCAN", "starting_structure": "a calculated one from the Materials Project"}, "ground_state": {"method": "r²SCAN", "program": "dft", "energy_above_hull_meV_per_atom": 0, "magnetic_order": "ferrimagnetic"}, "notes_on_the_results": {"notes": ["No hyperfine field is given, since in our tests at Eu and Gd its contact part was 3 to 8 times the whole measured field.", "The remaining notes are on the crystal's structure and ground state.", "One compound that might be among its lowest competing phases, Gd₂Fe₇B₇ (from the Materials Project, space group Pccn, with 128 atoms in its primitive cell), went uncalculated, so the energy above the hull may be too low."]}, "run_times": {"this_property": ["r²SCAN single point with electric field gradients, 2 runs (24 atoms, spin-polarised): 67 s (360 k-points) and 1.9 min (756 k-points) on 16 vCPUs (AMD EPYC)."]}}